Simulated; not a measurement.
{"formula": "CdS", "space_group": "P6_3mc", "property": "point defect", "of": {"defect": "N on S's site", "site": ["S", "2b", "1/3", "2/3", 0.9584]}, "method": {"name": "r²SCAN+rVV10 supercell at one k-point, searched from several starting structures in PBEsol, corrected for its size, and set against HSE06's band edges", "program": "VASP 6.6.1, with our DFT code for the band edges and the permittivity, and pydefect 0.10.1 for the correction", "known_error": "Twenty-four acceptors' levels were 0.26 eV from measured ones on average, and mostly too deep, and localised holes were up to 0.8 eV too deep; formation energies were 0.5 eV off for Schottky and Frenkel pairs, nearly all in halides, and a like calculation of neutral oxygen vacancies was 0.8 eV off."}, "notes": ["Charges from +3 to −1 were calculated, in a supercell of 84 atoms whose images lie 11.0 Å apart. There, at one mean-value k-point, away from Γ, VASP relaxed 18 defect structures with PBEsol, and then, with r²SCAN+rVV10, the best at each charge that the defect held. A relaxation stops, often at its first step in the second functional, once it is predicted to gain under 4 meV more in the first or 8 meV in the second, and that gain is counted. One that runs out of steps may have up to 50 meV left. The size correction (after Kumagai and Oba) uses a static permittivity of 8.8 to 8.9 by axis. Of three sites it is on the one that is lowest at a charge of −1, by 0.02 and 0.02 eV in PBEsol. Its other charges were started only there, and on another site its levels may differ.", "N₂ is taken as no richer than at 1000 K and 1 bar, and all else is at 0 K.", "The remaining notes are on the crystal's structure and ground state.", "A crystal with this formula and space group has been made, but this one began from another, predicted structure, and needn't have the same arrangement of atoms.", "The gap in r²SCAN+rVV10 is typically 20 to 30% too narrow, by our tests."], "caution": "Some of these results are doubtful; see the notes after them.", "structure": {"cell": {"a": 4.139, "c": 20.245}, "sites": [["Cd", "2a", 0, 0, 0], ["Cd", "2b", "1/3", "2/3", 0.1665], ["Cd", "2b", "1/3", "2/3", 0.8332], ["S", "2a", 0, 0, 0.1252], ["S", "2b", "1/3", "2/3", 0.2917], ["S", "2b", "1/3", "2/3", 0.9584]], "relaxed_in": "r²SCAN+rVV10", "starting_structure": "a calculated one from the Alexandria database"}, "values": {"host_band_gap_eV": 2.17, "stable_charges": null, "transition_levels": [{"charges": "+3/+2", "above_valence_band_eV": 0.07, "below_conduction_band_eV": 2.1}, {"charges": "+2/+1", "above_valence_band_eV": null, "below_conduction_band_eV": null}, {"charges": "+1/0", "above_valence_band_eV": null, "below_conduction_band_eV": null}, {"charges": "0/-1", "above_valence_band_eV": 0.7, "below_conduction_band_eV": 1.47, "kind": "hole localised at the defect"}], "formation_energy_with_fermi_level_at_valence_band_top_eV": {"+3": 2.94, "+2": 3.0, "+1": null, "0": 3.39, "-1": 4.09}, "formation_energy_with_fermi_level_in_mid_gap_eV": 3.0, "growth_for_these_energies": {"favours_the_defect": "most", "chemical_potentials_from_elements_at_0_K_eV": {"N": -1.03, "S": -1.57}, "in_equilibrium_with": ["elemental Cd", "N₂ gas at 1000 K and 1 bar"]}, "unpaired_electrons": {"+3": 0, "+2": 1, "+1": 0, "0": 1, "-1": 0}}, "ground_state": {"method": "r²SCAN+rVV10", "program": "our DFT code", "energy_above_hull_meV_per_atom": 0, "magnetic_order": "none"}, "notes_on_the_results": {"notes": ["Aligned by the mean electrostatic potential, HSE06's valence-band top lies 0.37 eV below r²SCAN+rVV10's, and its conduction-band bottom 0.26 eV above r²SCAN+rVV10's, whose gap is 1.54 eV with the supercell's settings. Unless it is said below, a deep level stays put while those edges move, so its depth changes by that edge's shift.", "The charges' crossing (+2/−1) lies 0.36 eV above the valence-band top. At the level (0/−1) the hole is localised on a single N (one with 4 Cd neighbours). Its energy is taken from the orbital that it empties, in the distorted cell with that orbital filled, since r²SCAN would spread it out, and moves with the valence-band top from r²SCAN to HSE06. In our tests holes that spread this far over their neighbours came out 0.2 to 0.3 eV too deep in a cell of the usual size.", "At a charge of −1, it has 4 Cd at 2.16 Å, where S had 4 Cd at 2.53 Å. At a charge of +2, with one unpaired electron and 72% of the atoms' spin on one N, it has 1 S at 1.66 Å and 2 Cd at 2.18 to 2.30 Å, where S had 4 Cd at 2.53 Å (of which 2 Cd are now 3.98 to 4.88 Å away), and lies 2.0 Å off the site, and one S atom has moved 0.8 Å towards the defect's site. At a charge of +3, it has 1 S at 1.60 Å and 2 Cd at 2.18 to 2.24 Å, where S had 4 Cd at 2.53 Å (of which 2 Cd are now 3.41 to 4.46 Å away), and lies 1.3 Å off the site, and one S atom has moved 2.0 Å towards the defect's site, and two S have formed a bond of 2.34 Å. At a charge of 0 the defect has the localised hole. 41% of its orbital is on one N, with 15% in all on two Cd and 13% in all on two S nearby. The N's 4 bonds to Cd, of 2.16 Å, lengthen by between 0.03 and 0.08 Å.", "At a charge of +1 it or the atoms near it can rearrange, but the best such structure that was found misses being stable by 0.28 eV where it comes nearest: it has 1 S at 1.80 Å and 3 Cd at 2.19 to 2.32 Å, where S had 4 Cd at 2.53 Å (of which 1 Cd is now 4.59 Å away), and lies 1.6 Å off the site, and one S atom has moved 0.8 Å towards the defect's site.", "The following capture's numbers are only for information, and aren't settled, since the carrier is loosely trapped, and in GaN such a one's emission came out 0.8 eV too low. At a charge of 0 the defect can capture an electron from the conduction-band bottom, which frees 1.47 eV. The atoms then move, by 2.6 amu^½ Å in mass-weighted distance, and give 0.28 eV to phonons, so the emission peaks at 1.19 eV. Of that relaxation, 0.08 eV is the correction for the cell's size, mostly for the ions' polarisation beyond it. The motion and its forces are only those within the cell. By the forces that set off that motion, the phonons' mean energy is 30 meV, and so the Huang–Rhys factor is 9.4. That makes the band 0.21 eV wide at half its height in the cold, and 0.30 eV at 300 K. The two states' parabolas cross 1.3 eV up, which is the classical barrier to capture without light. Any error in HSE06's gap passes into these energies.", "That near the valence-band top, and at so high a charge, (+3/+2) may not lie in the gap at all, given the error of the correction for the cell's size.", "The closed shell at a charge of +1 came out unstable beside a stable open one, from whose structure it wasn't started. So a lower form or spin of it may have been missed, and its energy and levels aren't settled.", "These numbers aren't settled, and are only for information. The charges that came out stable are +3, +2, 0 and −1. With the Fermi level at the valence-band top, the formation energy came out at 3.48 eV at a charge of +1. Counted from the valence-band top, the runs put the level (+2/0) at 0.19 eV.", "The level (+3/+2) lies inside r²SCAN's own valence band, and would leave the gap if it moved with that edge to HSE06's. At a charge of +2 it has moved so far that it is really an interstitial beside a vacancy. Only the nearest neighbours are listed, so longer bonds may be left out."]}, "run_times": {"this_property": ["Our DFT code, r²SCAN single point, 2 runs (12 atoms): 14 s (72 k-points) and 17 s (162 k-points) on 4 vCPUs (Intel Xeon).", "Our DFT code, r²SCAN single point with band energies, 2 runs (12 atoms, 72 k-points): 14 s (bands at 3 k-points) and 25 s (bands at 32 k-points) on 4 vCPUs (Intel Xeon).", "Our DFT code, HSE06 single point (12 atoms, 72 k-points): 48 s on 16 vCPUs (AMD EPYC).", "Our DFT code, r²SCAN single point with band energies (12 atoms, 98 k-points, bands at 4 k-points): 17 s on 4 vCPUs (AMD EPYC).", "Our DFT code, r²SCAN DFPT Γ-point phonons, permittivity and Born charges with their ground state (12 atoms, 98 k-points, 200-point k-mesh for the density and further k-points of its own for the field's response): 59 s on 16 vCPUs (AMD EPYC).", "pydefect, finite-size charge corrections, 24 runs: 2 to 4 s each on 4 vCPUs, summing to 62 s.", "Its runs, timed or not, include those on the perfect crystal, and any on an element, but not those behind its hull of competing phases."]}}